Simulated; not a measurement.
{"material": "amorphous Si₆₈N₂₅H₇ at 2.479 g/cm³", "family": "covalent amorphous films", "design": {"base": "Si", "second": "N", "second_percent": 25, "third": "H", "third_percent": 7, "fourth": null, "fourth_percent": 0, "packing": 98}, "nominal_atomic_percent": {"H": 7.0, "N": 25.0, "Si": 68.0}, "method": "One cell of this glass, which learned potentials quenched from the melt and DFT then relaxed. One cell's values scatter about the glass's. Springs hindered gas molecules from forming while it was hot, and where there is Si they also hinder any O from bonding to C or H. The density is an input. So fast a quench leaves far more dangling bonds than a real film has, and the composition may really crystallise or unmix. VASP then calculated the cells in r²SCAN+rVV10 at one k-point, without spin. A cell counts as relaxed if no force is over 0.15 eV/Å. A learned potential proposes how the ions follow a strain or a field, and directions in which it slides are pinned. That can leave one cell's modulus a fifth too high. The moduli are Voigt's averages, an upper bound. Neighbours are counted within 0.4 Å of the sum of their covalent radii but not across four-membered rings, and their means are over the atoms other than hydrogen. The mean bond length averages each kind of bond's median, and leaves out bonds to hydrogen. The formation energy is from the elements' crystals and molecules, whose runs had their own cutoff and k-meshes, with no correction. The electrons' responses are plain r²SCAN's. The spectrum is of independent electrons on a finer mesh, with the empty bands raised by HSE06's shift. The index is at 633 nm, from ε∞ in a finite field, with that spectrum's dispersion. A defect's absorption can pull a cell's index below √ε∞.", "check_against_measurements": {"summary": "Against measurements on deposited films, at their measured densities, this method's mean error, and its root-mean-square error in a change, were: Young's modulus 15% high and 31% (9 cases, and 4 with no value); index 31% high and 76% (10 cases, and 7 with no value); dielectric constant κ 4% low and 23% (13 cases, and 1 with no value). Over amorphous materials of all sorts, they were 1% high and 2% for 50 bond lengths, and 1% high and 13% for 53 coordination numbers. The index did no better than predicting no change. No formation energy or thermal conductivity was compared.", "properties": {"Young's modulus": {"bar": "missed, with an error in a change of 31%, against a bar of 22% and 143% for predicting no change", "least_change_taken_as_resolved": "37%"}, "dielectric constant κ": {"bar": "missed, with an error in a change of 23%, against a bar of 15% and 40% for predicting no change", "least_change_taken_as_resolved": "27%"}, "mean bond length": {"bar": "missed, with an error in a change of 2.7% among films, against a bar of 2% and 22% for predicting no change", "least_change_taken_as_resolved": "4%"}, "mean coordination number": {"bar": "missed, with an error in a change of 13% (15% among films), against a bar of 10% and 69% for predicting no change", "least_change_taken_as_resolved": "17%"}}, "failed": {"refractive index": "an error in a change of 76%, against a bar of 3.5% and 18% for predicting no change"}}, "atoms_in_the_cell": {"H": 8, "N": 26, "Si": 72}, "density_g_per_cm3": 2.479, "youngs_modulus_gpa": 126.834, "mean_coordination": 3.673, "mean_bond_length_angstrom": 2.094, "formation_energy_ev_per_atom": -0.234, "pressure_gpa": 0.249, "bulk_modulus_gpa": 88.369, "shear_modulus_gpa": 50.299, "failures": [], "structure_from_the_learned_potential": {"cubic_cell_side_angstrom": 11.705, "positions_angstrom": {"H": [[1.403, 9.047, 5.1], [10.921, 5.802, 2.76], [10.151, 9.649, 2.611], [6.926, 6.673, 1.528], [9.193, 5.745, 4.875], [5.797, 8.44, 7.848], [0.78, 8.271, 7.428], [6.91, 8.872, 9.463]], "N": [[11.339, 7.183, 5.514], [6.881, 6.202, 3.95], [7.511, 6.889, 6.517], [5.325, 8.291, 2.861], [0.683, 3.148, 1.387], [3.615, 1.69, 6.787], [4.977, 7.464, 5.614], [1.072, 7.527, 3.031], [2.4, 6.804, 5.341], [3.439, 3.394, 2.15], [4.207, 5.682, 3.58], [1.907, 3.893, 10.413], [1.673, 2.051, 3.852], [2.912, 4.259, 5.872], [9.596, 8.375, 7.437], [7.506, 7.495, 1.385], [7.472, 11.35, 8.98], [8.116, 6.49, 9.224], [4.84, 1.358, 0.86], [0.828, 5.807, 0.691], [10.101, 5.636, 7.502], [8.966, 8.336, 4.687], [6.029, 4.705, 1.754], [1.278, 8.624, 0.534], [6.694, 9.669, 5.726], [1.564, 4.889, 3.393]], "Si": [[10.921, 0.737, 8.973], [1.876, 8.804, 2.176], [3.666, 0.202, 5.793], [3.989, 10.75, 9.997], [9.888, 9.022, 9.034], [4.377, 1.936, 2.428], [6.159, 2.042, 11.558], [9.293, 1.451, 2.33], [11.438, 1.668, 1.204], [1.726, 7.095, 11.58], [1.291, 11.703, 1.091], [6.857, 4.315, 0.217], [8.53, 0.137, 4.113], [6.872, 4.545, 3.31], [10.864, 5.461, 9.113], [2.82, 0.699, 3.688], [5.758, 11.666, 8.623], [11.231, 5.568, 6.16], [3.862, 6.454, 0.42], [10.137, 1.602, 10.962], [6.883, 8.858, 2.268], [0.243, 1.946, 4.873], [4.107, 8.429, 1.61], [7.82, 10.292, 0.507], [4.996, 9.181, 11.279], [0.284, 2.328, 7.286], [6.298, 8.149, 6.506], [7.757, 2.496, 7.301], [1.468, 4.368, 6.924], [5.308, 6.949, 3.989], [1.806, 3.328, 2.693], [8.169, 6.781, 4.916], [5.965, 3.876, 8.046], [2.803, 5.36, 4.53], [7.886, 9.912, 9.862], [0.237, 9.927, 0.033], [3.472, 7.582, 6.448], [0.689, 4.192, 11.694], [2.629, 7.155, 9.38], [1.553, 5.081, 9.104], [0.056, 10.263, 9.449], [7.822, 9.611, 4.325], [9.891, 0.431, 5.906], [4.875, 7.082, 10.153], [11.645, 10.671, 5.436], [10.282, 3.892, 10.736], [2.837, 2.381, 10.055], [1.745, 9.054, 8.27], [10.301, 8.561, 5.837], [5.197, 2.171, 9.421], [6.963, 1.286, 5.391], [8.147, 0.891, 0.352], [5.625, 2.787, 4.296], [8.786, 6.816, 7.664], [9.827, 2.778, 6.402], [2.328, 1.31, 7.953], [9.122, 7.157, 0.838], [9.101, 4.779, 0.821], [4.323, 4.879, 2.013], [1.267, 10.747, 3.245], [0.624, 5.987, 2.416], [6.656, 5.585, 9.682], [5.826, 11.139, 6.259], [1.072, 7.667, 4.744], [4.266, 3.214, 6.215], [9.482, 7.05, 10.239], [8.715, 0.522, 8.115], [10.632, 3.892, 4.574], [9.933, 9.365, 1.159], [3.417, 0.713, 11.632], [9.026, 3.701, 2.884], [1.878, 10.919, 6.909]]}}, "structure_relaxed_by_dft": {"cubic_cell_side_angstrom": 11.705, "positions_angstrom": {"H": [[1.406, 9.087, 5.07], [10.887, 5.772, 2.779], [10.208, 9.662, 2.613], [6.93, 6.663, 1.494], [9.246, 5.732, 4.85], [5.817, 8.365, 7.886], [0.777, 8.233, 7.414], [6.889, 8.86, 9.474]], "N": [[11.33, 7.184, 5.498], [6.902, 6.166, 3.929], [7.538, 6.87, 6.489], [5.335, 8.234, 2.802], [0.684, 3.135, 1.395], [3.641, 1.694, 6.78], [5.011, 7.451, 5.586], [1.043, 7.532, 3.029], [2.408, 6.824, 5.309], [3.453, 3.395, 2.146], [4.212, 5.671, 3.571], [1.894, 3.929, 10.404], [1.726, 2.04, 3.854], [2.898, 4.26, 5.863], [9.605, 8.386, 7.422], [7.504, 7.492, 1.343], [7.389, 11.378, 9.086], [8.134, 6.516, 9.212], [4.83, 1.363, 0.846], [0.779, 5.802, 0.691], [10.115, 5.647, 7.486], [8.938, 8.334, 4.665], [6.039, 4.687, 1.745], [1.282, 8.615, 0.537], [6.702, 9.661, 5.775], [1.561, 4.888, 3.383]], "Si": [[10.896, 0.771, 8.992], [1.884, 8.783, 2.177], [3.701, 0.19, 5.784], [3.945, 10.822, 10.006], [9.861, 9.071, 9.011], [4.396, 1.939, 2.423], [6.16, 2.037, 11.551], [9.291, 1.413, 2.373], [11.427, 1.65, 1.234], [1.703, 7.075, 11.587], [1.316, 0.01, 1.093], [6.873, 4.32, 0.2], [8.535, 0.12, 4.175], [6.905, 4.521, 3.285], [10.871, 5.451, 9.09], [2.877, 0.685, 3.682], [5.702, 0.0, 8.644], [11.22, 5.552, 6.127], [3.8, 6.388, 0.402], [10.138, 1.642, 10.992], [6.902, 8.846, 2.259], [0.316, 1.811, 4.881], [4.093, 8.386, 1.595], [7.827, 10.284, 0.522], [4.959, 9.208, 11.249], [0.254, 2.34, 7.342], [6.318, 8.119, 6.522], [7.735, 2.537, 7.347], [1.464, 4.369, 6.931], [5.329, 6.921, 3.964], [1.818, 3.322, 2.698], [8.197, 6.76, 4.883], [5.94, 3.918, 8.019], [2.798, 5.367, 4.515], [7.849, 9.906, 9.887], [0.267, 9.942, 0.016], [3.488, 7.641, 6.376], [0.667, 4.186, 0.002], [2.621, 7.238, 9.42], [1.58, 5.124, 9.078], [0.048, 10.285, 9.436], [7.787, 9.613, 4.339], [9.72, 0.263, 6.14], [4.877, 7.086, 10.195], [11.663, 10.931, 5.396], [10.279, 3.915, 10.714], [2.808, 2.424, 10.046], [1.707, 9.069, 8.251], [10.294, 8.604, 5.802], [5.193, 2.201, 9.415], [6.976, 1.288, 5.437], [8.153, 0.889, 0.375], [5.657, 2.772, 4.288], [8.803, 6.823, 7.642], [9.783, 2.617, 6.377], [2.358, 1.321, 7.949], [9.122, 7.155, 0.803], [9.122, 4.78, 0.824], [4.334, 4.877, 2.008], [1.328, 10.732, 3.237], [0.591, 5.988, 2.426], [6.679, 5.621, 9.674], [5.847, 11.133, 6.3], [1.06, 7.698, 4.743], [4.268, 3.228, 6.195], [9.531, 7.079, 10.211], [8.618, 0.554, 8.211], [10.646, 3.77, 4.616], [9.969, 9.36, 1.164], [3.373, 0.768, 11.626], [9.075, 3.68, 2.888], [1.882, 10.932, 6.887]]}}, "run_times": ["melt and quenches on learned NEPs in LAMMPS, and an anneal on PET-MAD-S 1.6, 6 runs (106 to 107 atoms): 5,293 to 6,937 s each on 4 vCPUs (AMD EPYC).", "r²SCAN+rVV10 relaxation in VASP, 6 runs (106 to 107 atoms): 429 to 1,728 s each on 16 vCPUs (AMD EPYC, Intel Xeon).", "r²SCAN response to a field in VASP, 4 runs (106 to 107 atoms): 1,266 to 2,495 s each on 16 vCPUs (AMD EPYC, Intel Xeon).", "r²SCAN+rVV10 force constants in VASP, 4 runs (106 to 107 atoms): 519 to 726 s each on 16 vCPUs (AMD EPYC, Intel Xeon).", "r²SCAN+rVV10 elastic constants in VASP, 6 runs (106 to 107 atoms): 1,102 to 1,652 s each on 16 vCPUs (AMD EPYC, Intel Xeon).", "HSE06 levels in VASP, 4 runs (106 to 107 atoms): 129 to 145 s each on 16 vCPUs (AMD EPYC).", "r²SCAN optical spectrum in VASP, 4 runs (106 to 107 atoms): 327 to 872 s each on 16 vCPUs (AMD EPYC, Intel Xeon)."]}